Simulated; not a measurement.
{"formula": "Sr8P5F", "space_group": "I-4", "property": "infrared spectrum", "method": {"name": "r²SCAN+rVV10, from the harmonic vibrations at Γ and the Born charges, with the response to a field in r²SCAN", "program": "dft", "known_error": "In our tests of r²SCAN on 200 measured infrared and Raman lines of 41 crystals, half of the frequencies were within 1.6% and nine in ten within 7%, soft ones worst, but no intensity was compared with a measurement."}, "notes": ["By symmetry, the optical modes are 9A, seen in Raman spectra alone; and 10B + 10E, seen in both Raman and infrared spectra.", "Only a few kinds of bond are examined in naming a mode's motion, so it may also stretch others.", "An imaginary frequency means that in r²SCAN+rVV10 the crystal would distort along that vibration.", "The lines are at their harmonic, transverse frequencies, and a negative one is imaginary. Stability away from Γ wasn't calculated. Intensities are areas, averaged over directions and for a mole of the formula as it's written. A relative one has the largest as 100, and is null where symmetry forbids the line. Brackets give the direction of the field that is absorbed. Only the main shares of the kinetic energy are given.", "The remaining notes are on the crystal's structure and ground state.", "The gap in r²SCAN+rVV10 is typically 20 to 30% too narrow, by our tests."], "caution": "Some of these results are doubtful; see the notes after them.", "structure": {"cell": {"a": 9.104, "c": 9.268}, "sites": [["Sr", "8g", 0.0632, 0.1873, 0.3035], ["Sr", "8g", 0.0734, 0.311, 0.9264], ["P", "2a", 0, 0, 0], ["P", "8g", 0.1309, 0.2501, 0.6169], ["F", "2c", 0, 0.5, 0.25]], "relaxed_in": "r²SCAN+rVV10", "starting_structure": "a calculated one from the Alexandria database"}, "values": {"infrared_active_lines": 20, "strongest_line_cm-1": null, "as_calculated_for_the_unstable_structure": {"strongest_line_cm-1": 172, "its_intensity_km_per_mol": 1200, "total_intensity_km_per_mol": 6730, "highest_polar_longitudinal_frequency_cm-1": 301, "lines": [{"frequency_cm-1": -90, "symmetry": "E (⊥ c)", "relative_intensity": 54, "raman_active": true, "kinetic_energy": "F 62%, Sr 35%"}, {"frequency_cm-1": -39, "symmetry": "B (∥ c)", "relative_intensity": 15, "raman_active": true, "kinetic_energy": "F 67%, Sr 29%"}, {"frequency_cm-1": 61, "symmetry": "B (∥ c)", "relative_intensity": 2, "raman_active": true, "kinetic_energy": "Sr 87%"}, {"frequency_cm-1": 65, "symmetry": "E (⊥ c)", "relative_intensity": 0, "raman_active": true, "kinetic_energy": "Sr 85%"}, {"frequency_cm-1": 67, "symmetry": "A", "relative_intensity": null, "raman_active": true, "kinetic_energy": "Sr 93%"}, {"frequency_cm-1": 80, "symmetry": "E (⊥ c)", "relative_intensity": 0, "raman_active": true, "kinetic_energy": "Sr 90%"}, {"frequency_cm-1": 92, "symmetry": "A", "relative_intensity": null, "raman_active": true, "kinetic_energy": "Sr 98%"}, {"frequency_cm-1": 100, "symmetry": "B (∥ c)", "relative_intensity": 0, "raman_active": true, "kinetic_energy": "Sr 88%"}, {"frequency_cm-1": 111, "symmetry": "B (∥ c)", "relative_intensity": 12, "raman_active": true, "kinetic_energy": "Sr 85%"}, {"frequency_cm-1": 112, "symmetry": "A", "relative_intensity": null, "raman_active": true, "kinetic_energy": "Sr 96%"}, {"frequency_cm-1": 112, "symmetry": "E (⊥ c)", "relative_intensity": 12, "raman_active": true, "kinetic_energy": "Sr 84%"}, {"frequency_cm-1": 124, "symmetry": "E (⊥ c)", "relative_intensity": 18, "raman_active": true, "kinetic_energy": "Sr 86%"}, {"frequency_cm-1": 131, "symmetry": "A", "relative_intensity": null, "raman_active": true, "kinetic_energy": "Sr 83%, P 17%"}, {"frequency_cm-1": 143, "symmetry": "A", "relative_intensity": null, "raman_active": true, "kinetic_energy": "Sr 97%"}, {"frequency_cm-1": 147, "symmetry": "B (∥ c)", "relative_intensity": 20, "raman_active": true, "kinetic_energy": "Sr 89%"}, {"frequency_cm-1": 158, "symmetry": "A", "relative_intensity": null, "raman_active": true, "kinetic_energy": "Sr 61%, P 39%", "motion": "stretches Sr–P"}, {"frequency_cm-1": 160, "symmetry": "B (∥ c)", "relative_intensity": 46, "raman_active": true, "kinetic_energy": "P 60%, Sr 40%", "motion": "stretches Sr–P"}, {"frequency_cm-1": 162, "symmetry": "E (⊥ c)", "relative_intensity": 47, "raman_active": true, "kinetic_energy": "Sr 80%, P 16%"}, {"frequency_cm-1": 166, "symmetry": "A", "relative_intensity": null, "raman_active": true, "kinetic_energy": "Sr 58%, P 42%"}, {"frequency_cm-1": 172, "symmetry": "E (⊥ c)", "relative_intensity": 100, "raman_active": true, "kinetic_energy": "P 58%, Sr 38%", "motion": "stretches Sr–P"}, {"frequency_cm-1": 176, "symmetry": "B (∥ c)", "relative_intensity": 0, "raman_active": true, "kinetic_energy": "Sr 67%, P 32%"}, {"frequency_cm-1": 184, "symmetry": "B (∥ c)", "relative_intensity": 2, "raman_active": true, "kinetic_energy": "P 79%, Sr 16%", "motion": "stretches Sr–P"}, {"frequency_cm-1": 227, "symmetry": "E (⊥ c)", "relative_intensity": 85, "raman_active": true, "kinetic_energy": "P 88%", "motion": "stretches Sr–P"}, {"frequency_cm-1": 229, "symmetry": "B (∥ c)", "relative_intensity": 68, "raman_active": true, "kinetic_energy": "P 87%", "motion": "stretches Sr–P"}, {"frequency_cm-1": 234, "symmetry": "A", "relative_intensity": null, "raman_active": true, "kinetic_energy": "P 90%", "motion": "stretches Sr–P"}, {"frequency_cm-1": 252, "symmetry": "E (⊥ c)", "relative_intensity": 24, "raman_active": true, "kinetic_energy": "P 94%", "motion": "stretches Sr–P"}, {"frequency_cm-1": 253, "symmetry": "B (∥ c)", "relative_intensity": 33, "raman_active": true, "kinetic_energy": "P 92%", "motion": "stretches Sr–P"}, {"frequency_cm-1": 261, "symmetry": "A", "relative_intensity": null, "raman_active": true, "kinetic_energy": "P 95%", "motion": "stretches Sr–P"}, {"frequency_cm-1": 262, "symmetry": "E (⊥ c)", "relative_intensity": 22, "raman_active": true, "kinetic_energy": "P 96%", "motion": "stretches Sr–P"}]}}, "ground_state": {"method": "r²SCAN+rVV10", "program": "dft", "energy_above_hull_meV_per_atom": 49, "magnetic_order": "none"}, "notes_on_the_results": {"notes": ["The second strongest line, at 227 cm⁻¹, is 85% as strong as the strongest, so a small error could make them change places. No line or strength counts as a value, since the structure is unstable.", "The Born charges, as means over directions and each element's atoms, are 2.22 for Sr, −3.18 for P and −1.92 for F. A line's dipole needn't follow from the mean Born charges, since their principal values run from 1.53 to 2.79 for Sr."]}, "run_times": {"this_property": ["r²SCAN+rVV10 finite-difference Γ-point phonons with their ground state (14 atoms, 4×4×4 k-mesh): 3.5 min on 16 vCPUs (Intel Xeon).", "r²SCAN DFPT permittivity and Born charges with their ground state (14 atoms, 4×4×4 k-mesh, further k-points of its own for the field's response): 31 s on 16 vCPUs (AMD EPYC).", "Together these used 65 vCPU-minutes."]}}